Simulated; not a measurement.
{"series": "Ir(EtCp)(cod)* + O* → Ir(cyclo[C(CHCH3)CHCHCHCH])(cod)* + OH* (EtCp is ethylcyclopentadienyl, C7H9) (cod is 1,5-cyclooctadiene, C8H12) on Ir(111)", "what_changes": "the layer that covers the face", "about": "These values are gathered from the members' own records, and the series may have further members that aren't given here. A pair of members is compared in the methods that have both. The methods disagree on it if two put it in opposite orders, each by more than any stated margin, and it's otherwise too close to tell if one is within that margin. Signs are counted likewise. A percentage is null where the mean size is within the margin. Agreement between methods doesn't show that they're right.", "quantities": [{"quantity": "the top above the reactants, in eV", "methods_and_checks": ["Plane-wave PAW DFT. rev-vdW-DF2 made the structures and vibrations, from starts that learned potentials proposed, and r²SCAN+rVV10, optB88-vdW and RPBE are single points on those structures. optB88-vdW is close kin to rev-vdW-DF2, so their agreement shows little. RPBE has no dispersion, so it binds large fragments too weakly, to the slab and to each other. A star marks what is adsorbed. Energies are electronic, with no zero-point energy unless they say so. PET-MAD ran with D3 dispersion. A covered cell keeps its whole layer, and no barrier to getting through that is counted. Against 15 barriers of small molecules on Ru, Rh, Ir and NiAl, derived from measurements (three are those of functionals that match molecular beams, one of them RPBE), the mean absolute error was 0.41 eV (46% of the mean size) in rev-vdW-DF2, 0.50 (55%) in r²SCAN+rVV10, 0.35 (39%) in optB88-vdW and 0.16 (18%) in RPBE. On average rev-vdW-DF2 put the 7 from the gas 0.56 eV (77%) too low, the 5 splittings on the surface 0.29 eV (31%) too low and the 3 recombinations 0.28 eV (22%) too high. In rev-vdW-DF2, 29 differences between them of over 0.2 eV (0.87 on average) were 58% off, and 86% had the right sign. So rev-vdW-DF2 missed our pass mark (0.2 eV and 25%, with differences under 50% off and 85% right in sign). RPBE met it. Trends between faces are barely tested. No measured case had a halogen, a precursor or a large ligand, or was on Mo or a silicide. That check is of clean faces. Among spectators only two values were checked, water's binding among O on Ru and CO's barrier to burning among O on Rh (with 0.44 of a layer, against the measured 0.5), and the mean absolute error was 0.18 eV (20% of the mean size) in rev-vdW-DF2, 0.33 (37%) in r²SCAN+rVV10, 0.18 (21%) in optB88-vdW and 0.27 (30%) in RPBE. These are too few for a pass."], "members": [{"member": "none", "r²SCAN+rVV10": 1.37, "optB88-vdW": 1.3, "RPBE": 1.35}, {"member": "O*, 8 in the cell, or 5.0 a nm²", "rev-vdW-DF2": 1.11, "r²SCAN+rVV10": 1.21, "optB88-vdW": 1.05, "RPBE": 1.34}]}]}